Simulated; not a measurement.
{"formula": "Tl2SrInI6", "space_group": "R3", "property": "magnetic ground state among collinear orders", "method": {"name": "r²SCAN+rVV10", "program": "dft", "known_error": "On insulators without a U in our tests, it told rightly whether a magnet has a net moment or is an antiferromagnet in 124 of 135, missed measured ordered moments by 0.4 μB on average, and gave an order to 9 of 22 that really have none. Its competing phases and elements may have used any of our builds. Put on one zero, their energies agreed within 0.13 meV per atom in nine of ten, but about one magnetic run in fifty ended in another state."}, "notes": ["The moments are spins alone, and a site's is that within a sphere whose radius is about 0.4 of its atom's shortest bond.", "A label such as I1 counts that element's sites, in the structure's order.", "The values with spin–orbit coupling rest on a further run, with no atom moved and the spins started along c. All the others leave it out."], "caution": "Some of these results are doubtful; see the notes after them.", "structure": {"cell": {"a": 8.5, "c": 21.241}, "sites": [["Tl", "3a", 0, 0, 0], ["Tl", "3a", 0, 0, 0.4991], ["Sr", "3a", 0, 0, 0.2069], ["In", "3a", 0, 0, 0.7058], ["I", "9b", 0.0554, 0.3355, 0.7803], ["I", "9b", 0.0635, 0.7071, 0.2826]], "relaxed_in": "r²SCAN+rVV10", "starting_structure": "a calculated one from the Alexandria database"}, "values": {"magnetic_order": "antiferromagnetic", "kind_of_order_is_decided_in_this_method": true, "net_moment_μB_per_formula_unit": 0.0, "site_moments_μB": {"In": [0.31, -0.31], "I1": [0.06, -0.06], "I2": [0.06, -0.06]}, "with_spin_orbit": {"sizes_of_spin_moments_μB": {"In": 0.3}}, "without_it_on_the_same_k_points": {"sizes_of_spin_moments_μB": {"In": 0.31}}, "list_of_orders": [{"order": "the ground state's order (spins opposed in 2/3 of the In–In pairs at 8.50 Å and 1/3 at 8.61 Å)", "energy_meV_per_magnetic_atom": -6.4}, {"order": "spins opposed in none of the In–In pairs at 8.50 Å and all at 8.61 Å", "energy_meV_per_magnetic_atom": -5.5}, {"order": "spins opposed in 2/3 of the In–In pairs at 8.50 Å and 2/3 at 8.61 Å", "energy_meV_per_magnetic_atom": -1.7}, {"order": "parallel spins", "energy_meV_per_magnetic_atom": 0}]}, "ground_state": {"method": "r²SCAN+rVV10", "program": "dft", "energy_above_hull_meV_per_atom": 100}, "notes_on_the_results": {"notes": ["By their coarse meshes of k-points, the list's energies can be several meV off.", "Spins are opposed in 2/3 of the In–In pairs at 8.50 Å and in 1/3 at 8.61 Å. The spins form alternating (101) layers, 7.0 Å apart. With its spins parallel, the net moment is 1.00 μB per formula unit, which counts the spin outside the spheres too.", "This is the lowest state found from five collinear starts. The list's distances and energies, per In, are from rougher runs with fewer k-points, on the structure relaxed from parallel spins. With the full k-points, and relaxed only where that promised a gain, this state lies 6.3 meV per In below parallel spins. Relaxing this order promised next to no gain, so its structure is the one to which the parallel start relaxed. The list leaves out the state without moments, which lies at +60. In the list, the state at 0 is a metal.", "The ground state's band edges weren't searched for again with spin–orbit coupling, so its gap with that may be too wide.", "In r²SCAN+rVV10, a gap as narrow as this crystal's is often half the real one, or less."]}}